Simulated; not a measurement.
{"subject": "A step of wet etching: the Si–N bond of SiH(OH)₂–NHSiH₃, attacked in water by HF with HCl, with 3 further water molecules", "context": "The cluster is a free molecule that stands for one site of silicon nitride, with no lattice to hold it. The etchant is met in HF–HCl cleans. Clusters and etchants are crossed systematically, so this needn't be a workable etch, and one step's rate isn't a film's etch rate.", "cluster_smiles": "O[SiH:1](O)[NH:2][SiH3]", "etchant_smiles": "[FH:3].Cl", "numbered_atoms": "1 is the centre, 2 leaves it, and 3 or an atom like it attacks. Protons on N, O, S and halogens are free to move, so the names are of the starting forms.", "total_charge": 0, "method": {"search": "A learned potential (OrbMol-v2), with a correction for the solvent that we fitted to DFT, searched at random for the complexes, intermediates and saddles, with protons passing directly or by way of the other molecules. It kept only paths on which the named etchant breaks the named bond, though a water may bind the centre too, and which leave the cluster's other bonds whole. So an attack by another of the molecules, on another bond or on a capping group may be faster. Most of that search ran on a quicker network that we taught to copy the potential, which then refined the lowest. All structures are closed shells, so no path by way of radicals, or of the solid's own electrons and holes, was searched.", "structures_and_vibrations": "B3LYP-D4 in PySCF, in a C-PCM continuum of water with SMD's radii (but at least 2 Å for metals), then converged the lowest candidates, followed each saddle downhill to both its ends by relaxations in short steps, and gave the vibrations, by differences of its forces. Its basis is def2-SVP on H to F, and def2-TZVP on heavier atoms without the main groups' f functions, with diffuse functions on N, chalcogens and halogens. Every structure, vibration and energy here is from DFT or beyond. ", "energies": "Final energies are single points by PySCF, in the def2-TZVPD basis with density fitting, in SMD's continuum of water at 25 °C, with SMD18's radii for Br and I and at least 2 Å for each metal. Elements past Kr have def2's scalar-relativistic core potentials, and there is no other relativity, no spin–orbit coupling and no counterpoise correction. The second continuum is C-PCM, with 1.2 times the van der Waals radii (1.32 Å for H, and at least 2.4 Å for metals) and no surface tensions. The values in a vacuum are on the same structures. There most ions with two or more negative charges don't bind their last electrons, which only the basis holds in. CCSD(T) is a composite estimate of its basis limit in a vacuum, with ωB97M-V's solvation energy added: Hartree–Fock in quadruple zeta, MP2's correlation extrapolated from triple and quadruple zeta (both by PySCF), and Psi4's DLPNO-CCSD(T) less its local MP2 in triple zeta, with its normal cut-offs, but for a tight one on pairs and looser ones on triples. The bases are jun-cc-pV(n+d)Z for H, B to F and Al to Cl, cc-pwCVnZ for the d block, and aug-cc-pwCVnZ less its highest diffuse shell for the heavier p block, with core potentials from Cu on. The d block's outer cores and the heavier p block's d shells are correlated, and other cores are frozen. On 14 small reactions of ours, the local approximation was 0.014 eV (0.6% of their mean size) from canonical CCSD(T) on average, and at most 0.04 eV (3%), and bound every complex a little too weakly.", "charges_and_bond_orders": "Charges, Wiberg's bond orders (both in intrinsic atomic orbitals) and frontier levels are ωB97M-V's in SMD. Atoms are numbered by their lines in that point's own structure, and angles are in degrees.", "free_energies": "A free energy adds to each method's energy the zero-point and thermal terms of a rigid rotor and harmonic oscillator, with Grimme's free-rotor entropy for soft modes, at 1 mol/L. Each state is the lowest arrangement that was found for it, with no symmetry number or entropy of conformers, so values are for one bond. Changes of conformer and of hydrogen bonds, the moves of protons away from an intermediate's centre or within the reactants' and products' complexes, and a metal's uptake of water are all taken to be fast.", "barriers_and_rates": "The barrier is the largest rise in free energy along the path, from the separate reactants, their complex, or any intermediate that is reached before that rise's top. B3LYP-D4, with estimated thermal terms, judges which minima off the path are so reached. But where such a minimum seemed deep enough to raise the barrier, and its way in lay within about 30 kJ/mol of that top, ωB97M-V at 25 °C settles it for all methods. Every method's barrier is along the path that is lowest by ωB97M-V, which needn't be its own lowest. Rates are Eyring's, with no tunnelling or recrossing. The continuum is that of pure water at 25 °C at every temperature, which is a rough stand-in for a hot or concentrated bath, and its own entropy is counted in the energy. Bringing molecules together costs a gas's entropy here, so a barrier from the separate reactants probably grows too fast with temperature, by roughly 15 kJ/mol in 100 K, and these rates give no reliable activation energy."}, "known_errors": "These calculations missed their check against measurements, in every method. On 31 measured rates of molecules in water, ωB97M-V's barriers are 13 kJ/mol (17%) off on average, which is over a hundredfold in rate. It orders 49 of 53 clearly different pairs of molecules' rates rightly, but its differences are about as far off as the measured ones are large. Against 19 etch rates of Si, Ge and their compounds, each taken as one site's barrier, it's 27 kJ/mol (30%) off, and orders only 16 of 21 clear pairs rightly, so it doesn't predict selectivities. Its 22 activation energies are 30 kJ/mol (51%) too low on average. No molecule tested an oxidation, fluoride's attack on Si, or any bond of Si or Ge but Si–O, and nothing tested HfO₂, ZrO₂, a low-k film or any III–V compound but AlN. For Si–N bonds, ωB97M-V's barriers are 38 kJ/mol (40%) too low on average against six etch rates of silicon nitride, and they wrongly make it faster than silica in dilute HF. In our own tests, three new searches in place of the one, with an earlier and less thorough way of following them up, moved 102 barriers by 4 kJ/mol (6%) on average, 13 of them by over 10, and by at most 26. Converging and vibrating the structures again in a triple-zeta basis on every atom moved 21 smaller cases' barriers by 1.2 kJ/mol (1.4%) on average, and by at most 4. The forces leave out the grid's response. Adding it, on a finer grid, moved 34 structures' free energies by 0.3 kJ/mol on average (0.4% of a typical barrier), and by at most 3.", "separate_reactants": {"about": "The zero of every level is the cluster alone at 1 mol/L, and the etchant together with its waters at 1 mol/L, each in the continuum. That leaves out the coming together of Cl⁻, H₃O⁺ and HF from a dilute bath, whose free energy is +45 kJ/mol by ωB97M-V at 1 mol/L, from three waters round each.", "cluster": {"centre": "Si2", "centre's_charge": 1.65, "centre's_neighbours": [{"atoms": "Si2–N4", "group": "NH(Si), which leaves", "length_ang": 1.708, "bond_order": 0.79, "charge": -1.21, "hydrogen_bonds_accepted": 0}, {"atoms": "Si2–O1", "group": "OH", "length_ang": 1.649, "bond_order": 0.76, "charge": -0.91, "hydrogen_bonds_accepted": 0, "angle_from_the_leaving_atom": 112}, {"atoms": "Si2–O3", "group": "OH", "length_ang": 1.65, "bond_order": 0.73, "charge": -0.92, "hydrogen_bonds_accepted": 0, "angle_from_the_leaving_atom": 103}, {"atoms": "Si2–H7", "group": "H", "length_ang": 1.475, "bond_order": 0.84, "charge": -0.22, "angle_from_the_leaving_atom": 116}], "highest_filled_eV": -9.888, "lowest_empty_eV": 0.871}, "etchant_with_its_waters": {"molecules": "Cl⁻ + HF + H₃O⁺ + 2 H₂O", "highest_filled_eV": -9.801, "imaginary_modes_counted_as_real_per_cm": ["38i"]}}, "mechanism": "associative: the centre takes a new group, and the bond breaks afterwards", "lowest_path_found": [{"point": "the reactants' complex", "molecules": "Si₂H₈NO₂⁺ + HF + Cl⁻ + 3 H₂O", "free_energy_at_25_C_kJ_per_mol": {"ωB97M-V": 5.2, "PBE0-D3(BJ)": 2.3, "r²SCAN-D4": 6.2, "LC-ωPBE-D3(BJ)": 7.1, "CCSD(T)": 3.0, "ωB97M-V in C-PCM": -0.6}, "energy_without_thermal_terms_by_ωB97M-V_kJ_per_mol": -64.9, "centre": "Si2", "centre's_charge": 1.64, "centre's_neighbours": [{"atoms": "Si2–N4", "group": "NH₂(Si), which leaves", "length_ang": 1.841, "bond_order": 0.55, "charge": -0.98, "hydrogen_bonds_accepted": 0}, {"atoms": "Si2–O1", "group": "OH", "length_ang": 1.614, "bond_order": 0.84, "charge": -0.91, "hydrogen_bonds_accepted": 0, "angle_from_the_leaving_atom": 107}, {"atoms": "Si2–O3", "group": "OH", "length_ang": 1.62, "bond_order": 0.82, "charge": -0.92, "hydrogen_bonds_accepted": 0, "angle_from_the_leaving_atom": 106}, {"atoms": "Si2–H12", "group": "H", "length_ang": 1.465, "bond_order": 0.88, "charge": -0.17, "angle_from_the_leaving_atom": 106}]}, {"point": "saddle 1", "what": "Between the two ends of its descents, Si2–F6 forms and H18 moves from F6 to O10.", "unstable_mode_per_cm": "180i", "that_mode_mostly_changes": ["Si2–F6", "O10–H18", "F6–H18"], "free_energy_at_25_C_kJ_per_mol": {"ωB97M-V": 22.2, "PBE0-D3(BJ)": 26.7, "r²SCAN-D4": 24.5, "LC-ωPBE-D3(BJ)": 27.0, "CCSD(T)": 25.0, "ωB97M-V in C-PCM": 17.8}, "energy_without_thermal_terms_by_ωB97M-V_kJ_per_mol": -48.1, "centre": "Si2", "centre's_charge": 1.63, "centre's_neighbours": [{"atoms": "Si2–N4", "group": "NH₂(Si), which leaves", "length_ang": 1.903, "bond_order": 0.48, "charge": -0.95, "hydrogen_bonds_accepted": 0}, {"atoms": "Si2–O1", "group": "OH", "length_ang": 1.623, "bond_order": 0.8, "charge": -0.92, "hydrogen_bonds_accepted": 0, "angle_from_the_leaving_atom": 98}, {"atoms": "Si2–O3", "group": "OH", "length_ang": 1.621, "bond_order": 0.81, "charge": -0.92, "hydrogen_bonds_accepted": 0, "angle_from_the_leaving_atom": 97}, {"atoms": "Si2–F6", "group": "FH", "length_ang": 2.349, "bond_order": 0.16, "charge": -0.58, "hydrogen_bonds_accepted": 0, "angle_from_the_leaving_atom": 171}, {"atoms": "Si2–H12", "group": "H", "length_ang": 1.459, "bond_order": 0.87, "charge": -0.18, "angle_from_the_leaving_atom": 97}], "other_changing_bonds": [{"atoms": "F6–H18", "length_ang": 1.118, "bond_order": 0.43}, {"atoms": "O10–H18", "length_ang": 1.235, "bond_order": 0.4}]}, {"point": "intermediate 1", "what": "an adduct", "molecules": "Si₂H₈NO₂F + Cl⁻ + H₃O⁺ + 2 H₂O", "free_energy_at_25_C_kJ_per_mol": {"ωB97M-V": -29.2, "PBE0-D3(BJ)": -23.4, "r²SCAN-D4": -26.5, "LC-ωPBE-D3(BJ)": -25.3, "CCSD(T)": -29.8, "ωB97M-V in C-PCM": -24.4}, "energy_without_thermal_terms_by_ωB97M-V_kJ_per_mol": -111.9, "centre": "Si2", "centre's_charge": 1.67, "centre's_neighbours": [{"atoms": "Si2–N4", "group": "NH₂(Si), which leaves", "length_ang": 2.069, "bond_order": 0.38, "charge": -0.95, "hydrogen_bonds_accepted": 0}, {"atoms": "Si2–O1", "group": "OH", "length_ang": 1.692, "bond_order": 0.66, "charge": -0.86, "hydrogen_bonds_accepted": 1, "angle_from_the_leaving_atom": 84}, {"atoms": "Si2–O3", "group": "OH", "length_ang": 1.654, "bond_order": 0.75, "charge": -0.92, "hydrogen_bonds_accepted": 0, "angle_from_the_leaving_atom": 91}, {"atoms": "Si2–F6", "group": "F", "length_ang": 1.692, "bond_order": 0.51, "charge": -0.65, "hydrogen_bonds_accepted": 0, "angle_from_the_leaving_atom": 176}, {"atoms": "Si2–H12", "group": "H", "length_ang": 1.476, "bond_order": 0.81, "charge": -0.24, "angle_from_the_leaving_atom": 86}]}, {"point": "saddle 2", "what": "Between the two ends of its descents, Si2–N4 breaks.", "unstable_mode_per_cm": "89i", "that_mode_mostly_changes": ["Si2–N4"], "free_energy_at_25_C_kJ_per_mol": {"ωB97M-V": -23.3, "PBE0-D3(BJ)": -16.8, "r²SCAN-D4": -21.0, "LC-ωPBE-D3(BJ)": -13.9, "CCSD(T)": -27.5, "ωB97M-V in C-PCM": -23.4}, "energy_without_thermal_terms_by_ωB97M-V_kJ_per_mol": -89.3, "centre": "Si2", "centre's_charge": 1.74, "centre's_neighbours": [{"atoms": "Si2–N4", "group": "NH₂(Si), which leaves", "length_ang": 3.09, "bond_order": 0.05, "charge": -1.03, "hydrogen_bonds_accepted": 0}, {"atoms": "Si2–O1", "group": "OH", "length_ang": 1.634, "bond_order": 0.74, "charge": -0.89, "hydrogen_bonds_accepted": 1, "angle_from_the_leaving_atom": 81}, {"atoms": "Si2–O3", "group": "OH", "length_ang": 1.631, "bond_order": 0.77, "charge": -0.91, "hydrogen_bonds_accepted": 0, "angle_from_the_leaving_atom": 72}, {"atoms": "Si2–F6", "group": "F", "length_ang": 1.625, "bond_order": 0.6, "charge": -0.58, "hydrogen_bonds_accepted": 1, "angle_from_the_leaving_atom": 174}, {"atoms": "Si2–H12", "group": "H", "length_ang": 1.463, "bond_order": 0.84, "charge": -0.21, "angle_from_the_leaving_atom": 76}]}, {"point": "the products' complex", "molecules": "SiH₃O₂F + SiH₆N⁺ + Cl⁻ + 3 H₂O", "free_energy_at_25_C_kJ_per_mol": {"ωB97M-V": -77.4, "PBE0-D3(BJ)": -74.1, "r²SCAN-D4": -73.9, "LC-ωPBE-D3(BJ)": -71.4, "CCSD(T)": -83.5, "ωB97M-V in C-PCM": -85.7}, "energy_without_thermal_terms_by_ωB97M-V_kJ_per_mol": -148.7, "centre": "Si2", "centre's_charge": 1.73, "centre's_neighbours": [{"atoms": "Si2–N4", "group": "NH₃(Si), which leaves", "length_ang": 4.539, "bond_order": 0, "charge": -0.79, "hydrogen_bonds_accepted": 0}, {"atoms": "Si2–O1", "group": "OH", "length_ang": 1.623, "bond_order": 0.79, "charge": -0.92, "hydrogen_bonds_accepted": 1}, {"atoms": "Si2–O3", "group": "OH", "length_ang": 1.623, "bond_order": 0.8, "charge": -0.92, "hydrogen_bonds_accepted": 0}, {"atoms": "Si2–F6", "group": "F", "length_ang": 1.625, "bond_order": 0.6, "charge": -0.6, "hydrogen_bonds_accepted": 0}, {"atoms": "Si2–H12", "group": "H", "length_ang": 1.464, "bond_order": 0.86, "charge": -0.2}]}], "barrier": {"at_25_C_kJ_per_mol": {"ωB97M-V": 22.2, "PBE0-D3(BJ)": 26.7, "r²SCAN-D4": 24.5, "LC-ωPBE-D3(BJ)": 27.0, "CCSD(T)": 25.0, "ωB97M-V in C-PCM": 18.3}, "range_over_the_methods_kJ_per_mol": 8.7, "that_range_as_percent_of_ωB97M-V's_barrier": 39, "by_ωB97M-V_it_runs": "from the separate reactants to saddle 1", "its_parts_by_ωB97M-V_kJ_per_mol": {"energy_in_a_vacuum": -66.7, "the_continuum": 18.6, "zero_point_energy": 16.5, "thermal_enthalpy": -0.9, "minus_T_times_entropy": 54.6}, "the_same_rise_by_the_structures'_B3LYP-D4_kJ_per_mol": 24.6}, "rates": [{"celsius": 25, "barrier_by_ωB97M-V_kJ_per_mol": 22.2, "log10_of_the_rate_per_second_with_1_mol_per_L_of_etchant_with_its_parts_together": {"ωB97M-V": 8.9, "PBE0-D3(BJ)": 8.1, "r²SCAN-D4": 8.5, "LC-ωPBE-D3(BJ)": 8.1, "CCSD(T)": 8.4, "ωB97M-V in C-PCM": 9.6}}, {"celsius": 80, "barrier_by_ωB97M-V_kJ_per_mol": 32.4, "log10_of_the_rate_per_second_with_1_mol_per_L_of_etchant_with_its_parts_together": {"ωB97M-V": 8.1, "PBE0-D3(BJ)": 7.4, "r²SCAN-D4": 7.7, "LC-ωPBE-D3(BJ)": 7.4, "CCSD(T)": 7.7, "ωB97M-V in C-PCM": 8.7}}], "net_reaction": {"about": "That bond's reaction with the neutral reagent, between separate molecules in the continuum with no explicit water, each at 1 mol/L but for water, which is pure. Against eight measured equilibria, ωB97M-V's net reactions are 28 kJ/mol (109%) too favourable for the four in which HF replaces a borate's OH, and 6 (47%) off on average for the rest. Against the NBS tables (Wagman et al., J. Phys. Chem. Ref. Data 11, Suppl. 2, 1982), ωB97M-V in SMD hydrates a lone HF 14 kJ/mol (43%) too weakly, and a water 4 kJ/mol (16%) too strongly, which by itself makes the side with HF too high.", "smiles": "F + O[SiH](O)N[SiH3] >> N[SiH3] + O[SiH](O)F", "free_energy_at_25_C_kJ_per_mol": {"ωB97M-V": -73.5, "PBE0-D3(BJ)": -69.2, "r²SCAN-D4": -76.9, "LC-ωPBE-D3(BJ)": -69.1, "CCSD(T)": -72.3, "ωB97M-V in C-PCM": -74.9}, "energy_without_thermal_terms_by_ωB97M-V_kJ_per_mol": -65.8}, "other_saddles_or_held_points": {"about": "These are the structures' own B3LYP-D4 energies, with no thermal terms, above the reactants' complex. None is on the paths above.", "list": [{"between": ["intermediate 1", "an adduct"], "is_a_saddle": true, "energy_kJ_per_mol": -1.1, "changing_bonds_ang": ["O–H 1.14", "O–H 1.28"]}, {"between": ["the products' complex", "an adduct"], "is_a_saddle": true, "energy_kJ_per_mol": 10.3, "changing_bonds_ang": ["O–H 1.48", "Si–N 2.49", "O–H 1.05"]}]}, "starts_in_the_search": 10106, "series": ["Si(OH)₂R–NHSiH₃, in which what changes is the group R on the centre", "SiH(OH)₂–NHSiH₃ with each etchant"], "structures_ang": {"the separate cluster": ["O 0.982 -0.563 -2.240", "Si -0.048 -0.750 -0.965", "O -1.412 0.172 -1.075", "N 0.648 -0.229 0.505", "Si -0.038 0.747 1.766", "H 1.426 0.293 -2.352", "H -0.391 -2.183 -1.034", "H -2.083 -0.057 -1.736", "H 1.610 -0.528 0.670", "H -1.376 0.244 2.165", "H -0.198 2.170 1.367", "H 0.881 0.684 2.928"], "the reactants' complex": ["O -0.845 0.801 -1.965", "Si -1.518 -0.393 -1.113", "O -0.952 -1.888 -1.369", "N -1.202 -0.031 0.665", "Si -2.389 -0.647 1.914", "F -0.336 2.647 0.944", "Cl 2.091 -2.175 -1.460", "O 1.436 -0.837 1.276", "O 1.852 1.765 0.548", "O 1.822 0.886 -2.043", "H 0.147 0.891 -2.047", "H -2.974 -0.377 -1.278", "H 0.030 -2.055 -1.412", "H -0.247 -0.404 0.917", "H -3.638 0.107 1.701", "H -2.550 -2.088 1.640", "H -1.778 -0.382 3.229", "H 1.661 -1.342 2.073", "H -1.087 1.001 0.779", "H 1.751 -1.371 0.507", "H 1.820 0.861 0.948", "H 0.633 2.294 0.766", "H 1.931 1.582 -0.421", "H 2.059 -0.071 -1.972", "H 2.284 1.226 -2.826"], "saddle 1": ["O -0.829 0.844 1.032", "Si -0.073 -0.458 1.638", "O 1.076 -1.181 0.753", "N 1.093 0.439 2.846", "Si 1.924 1.936 2.200", "F -1.618 -1.753 0.434", "Cl -0.385 1.883 -1.811", "O 1.019 -0.882 -1.921", "O -2.738 0.088 -2.852", "O -1.420 -2.017 -1.895", "H -0.726 1.142 0.089", "H -0.801 -1.238 2.634", "H 1.076 -1.138 -0.240", "H 1.795 -0.240 3.176", "H 0.956 3.037 2.338", "H 3.121 2.143 3.040", "H 2.278 1.656 0.798", "H -1.541 -1.884 -0.674", "H -2.050 0.751 -2.601", "H -0.482 -1.743 -2.065", "H 0.718 0.056 -2.016", "H -2.800 0.142 -3.818", "H 0.563 0.687 3.695", "H 1.817 -0.976 -2.464", "H -1.971 -1.293 -2.317"], "intermediate 1": ["O 0.521 -0.822 1.914", "Si -0.385 0.606 1.941", "O -1.739 0.693 0.994", "N 0.799 1.150 0.334", "Si 0.836 2.901 -0.055", "F -1.259 0.146 3.315", "Cl -1.304 0.552 -2.160", "O 1.392 -1.132 -2.260", "O -1.881 -2.297 -0.941", "O 0.555 -2.382 -0.176", "H 0.334 -1.413 2.661", "H 0.154 1.810 2.604", "H -1.651 0.735 0.018", "H 0.491 0.630 -0.500", "H -0.547 3.411 0.026", "H 1.698 3.543 0.959", "H 1.393 3.090 -1.411", "H -2.515 -2.215 -0.210", "H 1.746 0.811 0.540", "H 0.585 -0.594 -2.436", "H 1.482 -1.721 -3.026", "H -0.448 -2.424 -0.419", "H -1.854 -1.404 -1.361", "H 0.616 -1.767 0.629", "H 0.984 -1.907 -0.980"], "saddle 2": ["O -0.418 0.083 0.411", "Si -1.058 0.806 -0.909", "O -0.199 0.626 -2.284", "N 1.542 2.457 -0.660", "Si 1.052 3.671 0.480", "F -2.398 -0.063 -1.207", "Cl 2.511 -0.480 0.785", "O -1.179 -2.288 1.261", "O 1.168 -3.261 1.221", "O -2.656 -2.956 -0.732", "H 0.573 -0.040 0.519", "H -1.528 2.164 -0.636", "H 1.697 -2.429 1.113", "H 2.096 1.681 -0.280", "H 0.319 2.999 1.580", "H 0.157 4.626 -0.218", "H 2.170 4.451 1.083", "H 2.007 2.807 -1.501", "H -0.256 -2.764 1.265", "H -1.743 -2.647 0.483", "H -0.968 -1.336 1.009", "H -2.722 -2.093 -1.181", "H 1.450 -3.636 2.071", "H -2.229 -3.544 -1.377", "H 0.611 1.167 -2.298"], "the products' complex": ["O 1.173 -1.634 -0.707", "Si 2.295 -0.653 -1.349", "O 2.385 0.818 -0.668", "N -0.932 1.626 0.887", "Si -0.868 2.134 -0.871", "F 3.742 -1.373 -1.182", "Cl 1.899 1.224 2.315", "O -1.523 -1.910 -1.385", "O -2.024 -0.938 1.099", "O 0.567 -1.611 1.836", "H 0.983 -1.654 0.288", "H 2.067 -0.510 -2.788", "H -1.437 2.309 1.468", "H -1.423 0.701 1.011", "H 0.136 3.207 -0.957", "H -2.231 2.606 -1.183", "H -0.509 0.930 -1.635", "H 2.304 0.947 0.314", "H 0.014 1.517 1.329", "H -0.549 -1.815 -1.283", "H -1.766 -1.268 -2.070", "H -1.985 -1.322 0.184", "H -2.897 -1.153 1.459", "H 0.972 -0.767 2.139", "H -0.393 -1.411 1.750"]}, "run_times": ["search by a learned potential (OrbMol-v2) plus a model of solvation (25 atoms): 659 s on 32 vCPUs (AMD EPYC).", "convergence of saddles, with the descents to their ends, by B3LYP-D4 in C-PCM water, in PySCF, 4 runs (25 atoms): 301 to 559 s each on 8 vCPUs (AMD EPYC, Intel Xeon).", "relaxation of the lowest candidates by B3LYP-D4 in C-PCM water, in PySCF, 3 runs (25 atoms): 380 to 495 s each on 8 vCPUs (AMD EPYC, Intel Xeon).", "vibrations by B3LYP-D4 in C-PCM water, in PySCF, 5 runs (25 atoms): 586 to 951 s each on 16 vCPUs (AMD EPYC, Intel Xeon).", "def2-TZVPD single points in PySCF, in four functionals in SMD water, and in ωB97M-V also in C-PCM and a vacuum, 12 runs (2 to 25 atoms): 11 to 945 s each on 4 vCPUs (AMD EPYC, Intel Xeon).", "search by a learned potential (OrbMol-v2) plus a model of solvation, 2 runs (12 to 13 atoms): 86 to 255 s each on 16 vCPUs (AMD EPYC, Intel Xeon).", "relaxation of the lowest candidates by B3LYP-D4 in C-PCM water, in PySCF, 5 runs (2 to 13 atoms): 12 to 258 s each on 4 vCPUs (AMD EPYC).", "vibrations by B3LYP-D4 in C-PCM water, in PySCF, 5 runs (2 to 13 atoms): 7 to 187 s each on 4 vCPUs (AMD EPYC).", "search by a learned potential (OrbMol-v2) plus a model of solvation, 3 runs (2 to 7 atoms): 11 to 138 s each on 4 vCPUs (AMD EPYC)."]}